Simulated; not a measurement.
{"formula": "MoBr2Cl", "space_group": "Pmmn", "property": "relaxed structure and formation energy", "method": {"name": "r²SCAN+U+rVV10 (U = 2.7 eV on Mo)", "program": "dft", "known_error": "On oxides and halides with a U in our tests, it missed measured formation enthalpies by 0.03 eV per atom and volumes by 2% on average. Its competing phases and elements may have used any of our builds. Put on one zero, their energies agreed within 0.13 meV per atom in nine of ten, but about one magnetic run in fifty ended in another state."}, "notes": ["The hull is built from a list of measured and predicted phases of these elements, in the same method. Most of those were relaxed by a learned potential and then loosely by DFT, which in a few left the potential's cell as it was.", "The energies of the metals with a U, and of O₂, F₂ and Cl₂, each have a shift that is fitted to measured formation enthalpies.", "A label such as Br1 counts that element's sites, in the structure's order.", "The formation energy is relative to Mo's fitted energy, solid Br₂ and Cl₂'s fitted energy.", "Our list of phases has no other structure of this formula, so none was compared.", "r²SCAN+U+rVV10 can choose the wrong magnetic order, or give one to a crystal that really has none."], "caution": "Some of these results are doubtful; see the notes after them.", "structure": {"origin_choice": 2, "cell": {"a": 6.347, "b": 11.121, "c": 6.475}, "sites": [["Mo", "4f", -0.0023, 0.25, 0.2422], ["Br", "2a", 0.25, 0.25, 0.9219], ["Br", "2b", 0.25, 0.75, 0.4345], ["Br", "4e", 0.25, 0.0879, 0.398], ["Cl", "4e", 0.25, 0.6, 0.9039]], "relaxed_in": "r²SCAN+U+rVV10 (U = 2.7 eV on Mo)", "before_relaxation": {"source": "a calculated one, made by putting other elements into a structure from the Materials Project or the Crystallography Open Database and relaxing it with the learned potential PET-OMat", "space_group": "Pmmn", "origin_choice": 2, "cell": {"a": 6.071, "b": 12.58, "c": 7.336}, "sites": [["Mo", "4f", 0.0183, 0.25, 0.2233], ["Br", "2a", 0.25, 0.25, 0.9301], ["Br", "2b", 0.25, 0.75, 0.4965], ["Br", "4e", 0.25, 0.1006, 0.3635], ["Cl", "4e", 0.25, 0.6212, 0.9027]]}}, "values": {"formation_energy_eV_per_atom": -0.995, "energy_above_hull_meV_per_atom": 38, "band_gap_eV": 3.18, "gap_is_direct": false, "least_direct_gap_eV": 3.36, "density_g_per_cm3": 4.23, "volume_Å3_per_atom": 28.56, "magnetic_order": "antiferromagnetic", "kind_of_order_is_decided_in_this_method": true, "net_moment_μB_per_formula_unit": 0.0, "dimensions_of_bonding": 1, "is_polar": false, "nearest_neighbours_Å": {"Mo–Cl": 2.48, "Mo–Br": 2.61}, "neighbours": {"Mo": "2 Cl at 2.48 Å, 4 Br (2 at 2.61 and 2 at 2.62 Å) and 2 Mo at 3.14 and 3.20 Å [MoCl₂Br₄ octahedron, angles 85 to 95°]", "Br1": "2 Mo at 2.62 Å (75° apart)", "Br2": "2 Mo at 2.62 Å (74° apart)", "Br3": "2 Mo at 2.61 Å (76° apart)", "Cl": "2 Mo at 2.48 Å (79° apart)"}, "lowest_mixture_of_other_formulas": [{"formula": "MoBr3", "space_group": "R-3", "share_of_atoms": 0.667, "formation_energy_eV_per_atom": -0.895, "structure_is_by_analogy": true}, {"formula": "MoCl3", "space_group": "C2/m", "share_of_atoms": 0.333, "formation_energy_eV_per_atom": -1.308, "structure_is_from": "the Materials Project"}], "energy_above_that_mixture_meV_per_atom": 38}, "notes_on_the_results": {"notes": ["DFT reaches this structure both by itself and after a learned potential has taken the relaxation's first steps. No distortion of lower symmetry was looked for, except any that an order of spins or orbitals brings, so the crystal may be unstable against one.", "The crystal's relaxation moved far from the starting structure.", "Through its 4 Br and 2 Cl, Mo shares faces with 2 Mo.", "The strongest bonds, judged by their lengths, form chains, and the shortest contact between those is Br–Br at 3.77 Å.", "Occupations of the d shells' natural orbitals, out of 1 for each spin, with U = 2.7 eV on Mo: Mo, majority 0.99 × 2, 0.96, 0.39, 0.37 and minority 0.31, 0.30, 0.13, 0.09 × 2.", "The band gap is indirect, from the zone-boundary point k = (0.5, 0, 0) to Γ. The least direct gap lies at Γ. Here k is in the reciprocal axes of the conventional cell.", "A U works against bonds between atoms of Mo or W, and favours moments in their place. In our tests the U stretched the Mo–Mo pairs of four halides 0.6 to 0.7 Å beyond their measured lengths, which r²SCAN alone missed by 0.2 to 0.3. It stretched two other crystals' by 0.2, and left several as they were. In this crystal, atoms of Mo or W have moments, and their polyhedra share edges or faces. Not all such neighbours really bond. But if these do, their moments, their couplings and the gap may be false, and a form with shorter bonds may be more stable.", "The gap in r²SCAN+U+rVV10 may be too narrow, but a U on Mo or W can also open a gap in a crystal that is really a metal."]}, "run_times": {"relaxation_and_ground_state": ["The learned potential PET-MAD, first guess at the structure, which DFT may not use (16 atoms): 13 s on 4 vCPUs (AMD EPYC).", "r²SCAN+U+rVV10 single point, 7 runs: from 20 s to 40 s (both of those: 16 atoms, 18 k-points, spin-polarised) on 4 vCPUs, summing to 3.6 min.", "r²SCAN+U+rVV10 single point, 35 runs (spin-polarised): from 8 s (16 atoms, 48 k-points, light settings) to 46 s (16 atoms, 72 k-points, light settings) on 16 vCPUs, summing to 11 min.", "r²SCAN+U+rVV10 search for the lowest filling of the orbitals, 2 runs (16 atoms, spin-polarised, light settings): 3.5 min (8 k-points) and 4.5 min (4 k-points) on 4 vCPUs (Intel Xeon 6975P-C).", "r²SCAN+U+rVV10 relaxation, 9 runs (spin-polarised): from 22 s (16 atoms, 24 k-points, 2 steps) to 3.7 min (32 atoms, 12 k-points, 11 steps) on 4 vCPUs (Intel Xeon), summing to 15 min.", "r²SCAN+U+rVV10 relaxation, 2 runs (16 atoms, spin-polarised, 2 steps): 12 s (48 k-points) and 24 s (90 k-points) on 16 vCPUs.", "r²SCAN+U+rVV10 relaxation, 2 runs (spin-polarised, 2 steps): 4 s (32 atoms, 45 k-points) and 4 s (16 atoms, 100 k-points) on one H100 GPU.", "r²SCAN+U+rVV10 single point with band energies, 2 runs (16 atoms, 90 k-points, spin-polarised): 25 s (bands at 19 k-points) and 29 s (bands at 75 k-points) on 16 vCPUs (AMD EPYC).", "r²SCAN+U+rVV10 single point with band energies, 2 runs (16 atoms, 90 k-points, spin-polarised): 81 s (bands at 6 k-points) and 1.7 min (bands at 21 k-points) on 4 vCPUs (Intel Xeon).", "Together these used 5.4 vCPU-hours and 8 s of an H100."]}}